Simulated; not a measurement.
{"formula": "BaCuSeF", "space_group": "P4/nmm", "property": "Seebeck coefficient against doping and temperature", "of": {"carriers": "electrons"}, "method": {"name": "Boltzmann equation at a constant relaxation time, on HSE06's bands with spin–orbit coupling, as our own script fitted them to its levels and r²SCAN's", "program": "The DFT code and BoltzTraP2 26.3.1", "known_error": "In our only tests with gaps over 1 eV in r²SCAN, on three oxides and TiCoSb, whose gaps reach 2.2 eV, it fell short of all 14 measured coefficients, typically by a third. Our checks add no k-points between the lines that a note describes, so a value can occasionally be off by several times what they show, above all where many bands cross near an edge, as in a supercell."}, "notes": ["Each mass is that of one parabolic band with as many electrons and the same conductivity or Seebeck coefficient.", "The values without an axis are for grains of all orientations side by side.", "While one sign of carrier conducts, the coefficient depends on how the relaxation time changes with energy, and not on its length. The second set of values has scattering in proportion to the density of states, which in doped crystals missed measurements by more, nearly always falling short, and sometimes had the wrong sign.", "Doping only moves the Fermi level in the static crystal's bands, which is crude at 10²¹ per cm³. Phonon drag and polarons are left out, and whether the crystal can be so doped or so heated isn't calculated.", "The remaining notes are on the crystal's structure and ground state.", "r²SCAN puts Cu's and Ag's filled d levels too high, so such a compound's gap is typically 0.6 to 1.1 eV too narrow, and can close."], "caution": "Some of these results are doubtful; see the notes after them.", "values": {"net_doping_per_cm3": [1e+18, 1e+19, 1e+20, 1e+21], "seebeck_coefficient_microvolt_per_K": {"300 K": [-405, -214, -71, null], "600 K": [-500, -304, -134, null], "900 K": [-561, -364, -184, -74]}, "seebeck_coefficient_with_scattering_by_density_of_states_microvolt_per_K": {"300 K": [-361, -173, -38, null], "600 K": [-445, -250, -80, null], "900 K": [-495, -299, -118, -6]}, "seebeck_coefficient_by_axis_microvolt_per_K": {"a": {"300 K": [-405, -214, -70, null], "600 K": [-498, -303, -132, null], "900 K": [-559, -363, -182, -78]}, "c": {"300 K": [-409, -218, -79, null], "600 K": [-510, -315, -146, null], "900 K": [-573, -376, -193, -46]}}, "conductivity_over_relaxation_time_1e18_per_ohm_m_s": {"300 K": [0.066, 0.66, 6.3, null], "600 K": [0.064, 0.64, 6.1, null], "900 K": [0.061, 0.61, 5.8, 44]}, "conductivity_over_relaxation_time_by_axis_1e18_per_ohm_m_s": {"a": {"300 K": [0.089, 0.89, 8.3, null], "600 K": [0.085, 0.85, 8.1, null], "900 K": [0.081, 0.8, 7.7, 58]}, "c": {"300 K": [0.021, 0.21, 2.1, null], "600 K": [0.021, 0.21, 2.2, null], "900 K": [0.021, 0.21, 2.1, 16]}}, "fermi_level_above_the_conduction_band_bottom_eV": {"300 K": [-0.06, 0.01, 0.15, null], "600 K": [-0.17, -0.04, 0.13, null], "900 K": [-0.31, -0.12, 0.1, 0.49]}, "conductivity_mass_in_electron_masses": {"300 K": [0.42, 0.43, 0.45, null], "600 K": [0.44, 0.44, 0.46, null], "900 K": [0.46, 0.47, 0.48, 0.64]}, "seebeck_mass_in_electron_masses": {"300 K": [0.5, 0.5, 0.53, null], "600 K": [0.52, 0.53, 0.56, null], "900 K": [0.56, 0.57, 0.6, 0.86]}, "highest_power_factor_over_relaxation_time_1e10_W_per_m_K2_s": {"300 K": 3.5, "600 K": 11, "900 K": 24}, "doping_at_that_power_factor_per_cm3": {"300 K": 3e+19, "600 K": 2e+20, "900 K": 1e+21}, "seebeck_coefficient_at_that_power_factor_microvolt_per_K": {"300 K": -131, "600 K": -99, "900 K": -74}, "with_a_coefficient_of_at_least_100_microvolt_per_K": {"highest_power_factor_over_relaxation_time_1e10_W_per_m_K2_s": {"600 K": 11, "900 K": 23}, "doping_at_that_power_factor_per_cm3": {"600 K": 2e+20, "900 K": 4e+20}, "seebeck_coefficient_at_that_power_factor_microvolt_per_K": {"600 K": -100, "900 K": -101}}, "gap_of_these_bands_eV": 2.47}, "structure": {"origin_choice": 2, "cell": {"a": 4.221, "c": 9.17}, "sites": [["Ba", "2c", 0.25, 0.25, 0.3288], ["Cu", "2a", 0.75, 0.25, 0], ["Se", "2c", 0.25, 0.25, 0.8483], ["F", "2b", 0.75, 0.25, 0.5]], "relaxed_in": "r²SCAN", "starting_structure": "a calculated one from the Materials Project"}, "ground_state": {"method": "r²SCAN", "program": "dft", "energy_above_hull_meV_per_atom": 0, "magnetic_order": "none"}, "notes_on_the_results": {"notes": ["The bands are r²SCAN's, corrected by a fit to HSE06's own levels at 40 k-points. Near the edges the fit misses a point that is left out of it by about 3 meV, on average.", "The bands have a gap of 2.47 eV, against a gap of 1.68 eV in r²SCAN with spin–orbit coupling.", "Within 0.3 eV of their bottom, the conduction bands have minima at Γ (one valley) and at Γ (one valley, 0.19 eV higher).", "The sums count the calculated bands' states within 1.2 eV of the band edges, with BoltzTraP2's limit on the Fermi function's argument (fd._FD_XMAX) set to 60. For the second set, our script finds the mean squared velocity at each energy in bins of 0.005 meV, on up to eight randomly shifted k-meshes.", "BoltzTraP2 interpolated the bands from 388 k-points that symmetry leaves distinct, and misses further points near the edges by about 1 meV. The crystal's lattice planes lie up to 9.2 Å apart, so each k-point near a band edge was put on a line of 16 across the zone, at right angles to those planes. As a check, the sums were repeated with lines of half as many, and with a Fourier series that is smoother from one line to the next, each time with other random shifts. That changes the given tables of Seebeck coefficients and conductivities by 1% or less, with a coefficient's size taken as at least 86 μV/K and at most 500.", "A null Seebeck coefficient at one doping is where the Fermi level would lie over 0.5 eV beyond the gap, which wasn't calculated.", "The highest power factor is sought among the dopings of 10¹⁷ to 10²¹ per cm³ that give the coefficient the carriers' own sign, and leave the Fermi level within 0.5 eV of the gap. At 900 K it is still rising at one of those limits. At 600 and 900 K its coefficient is under 100 μV/K in size, so the carriers' own conduction of heat would leave a poor thermoelectric."]}, "run_times": {"this_property": ["r²SCAN+SOC single point with band energies, 5 runs (8 atoms, 64 k-points): from 12 s (bands at 40 k-points) to 26 s (bands at 129 k-points) on 16 vCPUs, summing to 92 s.", "r²SCAN+SOC single point with band energies, 2 runs (8 atoms, 64 k-points, bands at 10 k-points): 22 to 26 s each on 4 vCPUs (AMD EPYC).", "Gaussian-process model of a hybrid's correction to the bands, 3 runs: 1 to 2 s each on 4 vCPUs (AMD EPYC), summing to 4 s.", "HSE06+SOC single point with band energies, 2 runs (8 atoms, 32 k-points, light settings): 76 s (bands at 12 k-points) and 98 s (bands at 18 k-points) on 16 vCPUs (AMD EPYC).", "BoltzTraP2, band interpolation and Boltzmann transport, 3 runs (8 atoms, 8 bands): from 9 s (388 irreducible k-points) to 12 s (216 irreducible k-points) on 4 vCPUs (AMD EPYC), summing to 32 s.", "BoltzTraP2, band interpolation and search for valleys (8 atoms, 8 bands, 137 irreducible k-points): 3 s on 4 vCPUs (AMD EPYC).", "Together these used 77 vCPU-minutes."]}}